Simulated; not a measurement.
{"formula": "KSrAsO4·8H2O", "space_group": "I4_1md", "property": "effective masses", "method": {"name": "r²SCAN without spin–orbit coupling or phonons, as the bare bands' conductivity masses, averaged over each edge's carriers at 300 K", "program": "The DFT code and BoltzTraP2 26.3.1", "known_error": "We have no test on bands as narrow as its holes', whose masses depend strongly on the functional, and whose real carriers often hop as small polarons, while in our tests the electrons' masses of 12 semiconductors were 8% off HSE06's."}, "notes": ["A carrier's mass is the harmonic mean over directions.", "The distance to the next band is the least at one k-point, among the states within 0.1 eV of the edge.", "A density-of-states mass gives the effective density of states at 300 K, and can lie under the conductivity mass where a band isn't parabolic.", "Values are capped at 50 mₑ. A heavier mass is only rough, and the interpolation's noise can make it far too light.", "The remaining notes are on the crystal's structure and ground state.", "The gap in r²SCAN is typically 20 to 30% too narrow, by our tests."], "structure": {"cell": {"a": 7.108, "c": 23.53}, "sites": [["K", "4a", 0, 0, -0.0002], ["Sr", "4a", 0, 0, 0.1596], ["H", "16c", 0.1095, 0.3543, 0.074], ["H", "16c", 0.1099, 0.1412, 0.3465], ["H", "16c", 0.1696, 0.2289, 0.6759], ["H", "16c", 0.1743, 0.2929, 0.7385], ["As", "4a", 0, 0, 0.5828], ["O", "8b", 0, 0.1981, 0.623], ["O", "8b", 0, 0.219, 0.3375], ["O", "8b", 0, 0.2831, 0.0872], ["O", "8b", 0, 0.3013, 0.7929], ["O", "16c", 0.2313, 0.2576, 0.4559]], "relaxed_in": "r²SCAN", "starting_structure": "a calculated one from the Materials Project"}, "values": {"electron_mass_mₑ": 0.55, "electron_masses_by_direction_mₑ": {"in the ab plane": 0.56, "along c": 0.55}, "electron_density_of_states_mass_mₑ": 0.55, "effective_density_of_conduction_states_at_300_K_per_cm3": 1e+19, "conduction_bottom_at": "Γ", "distance_to_the_next_conduction_band_eV": 0.93, "hole_mass_mₑ": 22, "hole_masses_by_direction_mₑ": {"in the ab plane": "over 50", "along c": 10}, "hole_density_of_states_mass_mₑ": 13, "effective_density_of_valence_states_at_300_K_per_cm3": 1.2e+21, "valence_top_at": "Γ", "distance_to_the_next_valence_band_eV": 0.0}, "ground_state": {"method": "r²SCAN", "program": "dft", "energy_above_hull_meV_per_atom": 0, "magnetic_order": "none"}, "notes_on_the_results": {"notes": ["Holes, whose edge lies at Γ: 52 mₑ in the ab plane and 10.1 along c, with a harmonic mean of 21.9. Their density-of-states mass, with all bands and valleys, is 13.4 mₑ. At the edge's own wavevector, the next band lies 0.13 eV lower. Among the states within 0.1 eV of the edge, that vertical distance falls to zero."]}, "run_times": {"this_property": ["r²SCAN single point with band energies, 5 runs (62 atoms, 25 k-points): from 19 s (bands at 18 k-points) to 4.4 min (bands at 320 k-points) on 16 vCPUs (AMD EPYC), summing to 8.3 min.", "BoltzTraP2, band interpolation and Boltzmann transport (62 atoms, 8 bands, 121 irreducible k-points): 4 s on 4 vCPUs (AMD EPYC).", "Together these used 2.2 vCPU-hours."]}}